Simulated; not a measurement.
{"formula": "CoPd3O6", "space_group": "Cmmm", "property": "relaxed structure and formation energy", "method": {"name": "r²SCAN+U (U = 2.3 eV on Co)", "program": "dft", "known_error": "On oxides and halides with a U in our tests, it missed measured formation enthalpies by 0.03 eV per atom and volumes by 1% on average. Its competing phases and elements may have used any of our builds. Put on one zero, their energies agreed within 0.13 meV per atom in nine of ten, but about one magnetic run in fifty ended in another state."}, "notes": ["A learned potential took the relaxation's first steps, and DFT finished it. No distortion of lower symmetry was looked for, except any that an order of spins or orbitals brings, so the crystal may be unstable against one.", "The hull is built from a list of measured and predicted phases of these elements, in the same method. Most of those were relaxed by a learned potential and then loosely by DFT, which in a few left the potential's cell as it was.", "The energies of the metals with a U, and of O₂, F₂ and Cl₂, each have a shift that is fitted to measured formation enthalpies.", "A label such as Pd1 counts that element's sites, in the structure's order.", "The formation energy is relative to Co's fitted energy, fcc Pd (ferromagnetic in r²SCAN, unlike the real metal; the moments lower that metal by about 10 meV per Pd atom) and O₂'s fitted energy.", "Our list of phases has no other structure of this formula, so none was compared.", "Its gap is called direct or indirect in the zone of the magnetic cell, which is twice as large as the crystal's primitive cell and folds its bands.", "In our tests on oxides, the gap in r²SCAN with a U missed measured ones by 0.5 eV on average, and was about as often too wide as too narrow.", "r²SCAN+U can choose the wrong magnetic order, or give one to a crystal that really has none."], "caution": "Some of these results are doubtful; see the notes after them.", "values": {"formation_energy_eV_per_atom": -0.795, "energy_above_hull_meV_per_atom": 0, "band_gap_eV": 0.47, "gap_is_direct": true, "least_direct_gap_eV": 0.47, "density_g_per_cm3": 7.2, "volume_Å3_per_atom": 10.94, "magnetic_order": "antiferromagnetic", "kind_of_order_is_decided_in_this_method": true, "net_moment_μB_per_formula_unit": 0.0, "dimensions_of_bonding": 3, "is_polar": false, "nearest_neighbours_Å": {"Pd–O": 1.95, "Co–O": 2.15}, "neighbours": {"Co": "8 O (4 at 2.15 and 4 at 2.40 Å) [distorted CoO₈ cube]", "Pd1": "4 O at 1.95 Å [PdO₄ square, angles 80 to 100°]", "Pd2": "6 O (4 at 2.00 and 2 at 2.03 Å) [PdO₆ octahedron, angles 77 to 103°]", "O1": "2 Pd at 2.03 Å and 2 Co at 2.15 Å", "O2": "3 Pd (1 at 1.95 and 2 at 2.00 Å) and 1 Co at 2.40 Å"}, "shortest_distances_of_other_pairs_Å": {"Co–Co": 3.13, "Pd–Pd": 3.13, "Co–Pd": 3.42}, "lowest_mixture_of_other_formulas": [{"formula": "Pd2O3", "space_group": "Cmmm", "share_of_atoms": 0.667, "formation_energy_eV_per_atom": -0.599, "structure_is_from": "OQMD"}, {"formula": "Co3O4", "space_group": "Fd-3m", "share_of_atoms": 0.233, "formation_energy_eV_per_atom": -1.309, "structure_is_from": "the Materials Project"}, {"formula": "PdO2", "space_group": "Pnnm", "share_of_atoms": 0.1, "formation_energy_eV_per_atom": -0.547, "structure_is_by_analogy": true}], "energy_above_that_mixture_meV_per_atom": -35}, "structure": {"cell": {"a": 7.064, "b": 9.897, "c": 3.129}, "sites": [["Co", "2a", 0, 0, 0], ["Pd", "2b", 0.5, 0, 0], ["Pd", "4f", 0.25, 0.25, 0.5], ["O", "4j", 0, 0.1492, 0.5], ["O", "8p", 0.211, 0.3733, 0]], "relaxed_in": "r²SCAN+U (U = 2.3 eV on Co)", "before_relaxation": {"source": "a calculated one from the Open Quantum Materials Database", "space_group": "Cmmm", "cell": {"a": 7.075, "b": 9.945, "c": 3.158}, "sites": [["Co", "2a", 0, 0, 0], ["Pd", "2b", 0.5, 0, 0], ["Pd", "4f", 0.25, 0.25, 0.5], ["O", "4j", 0, 0.1461, 0.5], ["O", "8p", 0.2138, 0.3746, 0]]}}, "notes_on_the_results": {"notes": ["Through its 8 O, Co shares edges with 2 Co and 10 Pd. Through its 4 O, Pd1 shares edges with 2 Co, and corners with 8 Pd (Pd–O–Pd 120°). Through its 6 O, Pd2 shares edges with 4 Co and 2 Pd, and corners with 6 Pd (Pd–O–Pd 120 to 121°).", "The relaxed crystal is itself among the listed phases, one built by analogy with a form of CoPt₃O₆.", "Occupations of the d shells' natural orbitals, out of 1 for each spin, with U = 2.3 eV on Co: Co, majority 1.00 × 2, 0.99 × 3 and minority 0.99 × 2, 0.13, 0.07, 0.05.", "The electrons with a U may settle in several states, and this is the lowest that a search found in this cell."]}, "run_times": {"relaxation_and_ground_state": ["The learned potential PET-OMat, first guess at the structure, which DFT may not use (10 atoms): 8 s on 4 vCPUs (Intel Xeon).", "r²SCAN+U single point, 17 runs: from 9 s (10 atoms, 168 k-points, light settings) to 28 s (10 atoms, 384 k-points, spin-polarised) on 4 vCPUs (AMD EPYC), summing to 4.4 min.", "r²SCAN+U single point, 5 runs (spin-polarised): from 10 s (20 atoms, 96 k-points, light settings) to 21 s (40 atoms, 48 k-points, light settings) on 16 vCPUs (AMD EPYC), summing to 77 s.", "r²SCAN+U search for the lowest filling of the orbitals, 2 runs (spin-polarised, light settings): 20 s (20 atoms, 16 k-points) and 28 s (10 atoms, 45 k-points) on 4 vCPUs (AMD EPYC).", "r²SCAN+U relaxation (10 atoms, 168 k-points, spin-polarised, 5 steps): 13 s on 16 vCPUs (AMD EPYC).", "r²SCAN+U single point with band energies, 2 runs (20 atoms, 180 k-points, spin-polarised): 20 s (bands at 16 k-points) and 26 s (bands at 102 k-points) on 16 vCPUs (AMD EPYC).", "Together these used 58 vCPU-minutes."]}}